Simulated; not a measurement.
{"formula": "K10O3Br4", "space_group": "I4/mmm", "property": "orbital make-up of the electronic states", "method": {"name": "r²SCAN+rVV10, with Löwdin's projections of the states", "program": "our DFT code", "known_error": "In our tests on 61 crystals, our DFT code and VASP agreed within 0.05 eV on a centre and 1 point on a share nine times in ten, but another choice of orbitals often changes a share by 10 to 60% of itself, and typically moves a centre by 0.1 eV, or by 0.3 for an early metal's d and 0.7 for a metal's p."}, "notes": ["Our DFT code projects the states on free atoms' orbitals, made orthogonal by Löwdin's method, and our own script averages over energy, so counts and shares are approximate.", "A shell's centre is the mean energy of the middle 80% of its filled states, over all its element's atoms, and its marks are the means around their 10% and 90% points. Its count includes its share of the bonds, so a formally empty shell has one too.", "What a shell has below the lowest energy that is counted, as in the 2s bands of N, O and F, is left out, so its count can be short.", "Energies are from the valence-band top, and states are counted down to −12 eV, or −17 for K 3p. A shell may have gaps between its marks, so its centre is a mean and needn't be a level. Weight in a distant band can pull a mark far out, and the centre too.", "The shares of the highest filled and the lowest empty state are means over any states that are degenerate with them. Those within 0.3 eV can differ, since a flatter band nearby can outweigh that state.", "These states are calculated without spin–orbit coupling, which would split Br 4p.", "The remaining notes are on the crystal's structure and ground state.", "The gap in r²SCAN+rVV10 is typically 20 to 30% too narrow, by our tests."], "caution": "Some of these results are doubtful; see the notes after them.", "structure": {"cell": {"a": 5.132, "c": 36.849}, "sites": [["K", "4c", 0, 0.5, 0], ["K", "4e", 0, 0, 0.07], ["K", "4e", 0, 0, 0.2087], ["K", "8g", 0, 0.5, 0.1387], ["O", "2a", 0, 0, 0], ["O", "4e", 0, 0, 0.1405], ["Br", "4e", 0, 0, 0.2982], ["Br", "4e", 0, 0, 0.4311]], "relaxed_in": "r²SCAN+rVV10", "starting_structure": "a calculated one from the Alexandria database"}, "values": {"filled_shells": {"K 3p": {"electrons_per_atom": 6.0, "centre_eV": -14.08, "lower_mark_eV": -14.6, "upper_mark_eV": -13.4}, "O 2p": {"electrons_per_atom": 5.4, "centre_eV": -0.52, "lower_mark_eV": -0.9, "upper_mark_eV": -0.2}, "Br 4p": {"electrons_per_atom": 5.7, "centre_eV": -4.08, "lower_mark_eV": -4.3, "upper_mark_eV": -3.9}}, "shares_within_0.3_eV_of_the_valence_band_top_percent": {"O 2p": 93, "the rest": 7}, "shares_within_0.3_eV_of_the_conduction_band_bottom_percent": {"O 2p": 2, "Br 4p": 2, "the rest": 96}, "shares_of_the_highest_filled_state_percent": {"O 2p": 95, "the rest": 5}, "shares_of_the_lowest_empty_state_percent": {"the rest": 100}}, "ground_state": {"method": "r²SCAN+rVV10", "program": "our DFT code", "energy_above_hull_meV_per_atom": 1, "magnetic_order": "none"}, "notes_on_the_results": {"notes": ["The highest energy at which K 3p holds most of the states is −12.87 eV, and the next band begins 8.40 eV above that.", "The rest of the states lies in shells that aren't named, such as most elements' outer s, or in no orbital, as between the atoms. At the conduction-band bottom it is so large that the named shells are a poor description. Most metals' empty p shells aren't projected on, so their neighbours' counts and shares take in part of that weight."]}, "run_times": {"this_property": ["Our DFT code, r²SCAN+rVV10 single point with density of states (17 atoms, 5×5×5 k-mesh, 11×11×11 k-mesh for the density of states): 39 s on 16 vCPUs (AMD EPYC)."]}}